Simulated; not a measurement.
{"material": "perovskite SrTiO₃ with 6 Sn for Ti in 8 formula units, with its cations in a quasi-random order, stress-free", "wanted": "its permittivity, soft modes and gap, as a capacitor's dielectric", "series": ["perovskite SrTiO₃ with 6 M for Ti in 8 formula units, with its cations in a quasi-random order, stress-free: M changes", "perovskite SrTiO₃ with n times 1 Sn for Ti, with its cations in a quasi-random order, stress-free: the share changes", "perovskite ATiO₃ with 6 Sn for Ti in 8 formula units, with its cations in a quasi-random order, stress-free: A changes", "perovskite SrMO₃ with 6 Sn for M in 8 formula units, with its cations in a quasi-random order, stress-free: M changes"], "method": "Plane-wave PAW DFT in VASP 6.6.1 (a patched build, r10), at 0 K and without spin, in a neutral periodic cell, Sr₈Ti₂Sn₆O₂₄. It has a cutoff of 600 eV, mostly the GW potentials, a correction for Pulay stress, and 8 k-points, moved a quarter of a step off Γ. Its cations' order is the one in that cell whose pair correlations are nearest to a random alloy's. The learned potential PET-MAD searched for distortions from 34 shaken starts, and PBEsol relaxed its lowest 2 minima and went on from the lowest. As the cell repeats, its remaining Ti atoms form endless rows of sites under 4 Å apart. Each functional relaxed the atoms and the lattice itself, and went on downhill wherever a vibration at Γ was unstable, alone or with a strain, whose stiffness was taken from the learned potential. So only distortions with this cell's period were tried. Force constants are by central differences: along all 117 directions in PBEsol, and along the soft and polar ones (24 in r²SCAN+rVV10 and 19 in the LDA) in the others, with PBEsol's between the rest. Optical permittivities and Born charges are by perturbation theory, which VASP doesn't have for meta-GGAs. So each permittivity that is labelled r²SCAN+rVV10 has that functional's structure and forces, but PBEsol's optical part and Born charges on that structure. For fields of 1 MV/cm, the atoms are relaxed at fixed strain under the field's forces on their zero-field Born charges, with the symmetry that the field leaves. Gaps are on a finer mesh through Γ. A hybrid's is for the r²SCAN+rVV10 structure, as PBEsol's gap there plus the hybrid's change from it on a coarse mesh. The dielectric-dependent hybrid is PBE0 with its share of exact exchange set to 1 over PBEsol's mean optical permittivity there.", "definitions": "Permittivities are relative and at fixed strain, for one domain with classical ions at 0 K, and have no part from moving walls, hopping defects or carriers. a, b and c are the conventional axes of the ideal perovskite structure, as this cell deforms them. Where it shears them, values along a, b and c are along the three perpendicular directions that lie nearest to them. A mean is a third of the trace. A numerical range is for every force constant being 0.1 eV/Å² stiffer or softer, and a permittivity is given as over a value where a direction that carries a dipole is too flat to resolve. The permittivity between two fields is the change in electric displacement over the change in field, each applied to the relaxed cell. An axis's soft mode is the lowest transverse vibration that gives at least a tenth of the ions' permittivity along it, or else the one that gives most. Where several give about a tenth, a slight change in the forces can change which that is. A negative frequency is an imaginary one. A polar distortion is one that allows a polarisation which the ions on their ideal sites wouldn't, and may be only a dopant's off-centring. Shifts are from the nearest ideal sites, less the anions' mean shift. Their polarisation has no part from the electrons, and includes that of the atoms that move around a dopant or vacancy, which isn't ferroelectricity. Space groups hold within 0.012 Å, and coordinations are Hoppe's effective ones. A cell's framework is the bonds of the cations on Ti's sites, up to 1.3 times each one's mean length. The cell counts as its phase while it keeps most of the ideal framework's bonds, gains few others, and keeps roughly its shape, so it may be tilted, distorted, or rebuilt around a dopant.", "known_errors": ["Against measurements, where the first method is judged by marks that were set beforehand. In these checks alone, a cell with any polar distortion counts as having a 1/ε of 0, since none of the measured crystals is ferroelectric.", "1/ε of zirconates, hafnates, scandates and like perovskites at room temperature, in r²SCAN+rVV10, PBEsol and the LDA: 22 values are off by a mean 10%, 13% and 11%, or with signs −2.5%, −8% and −2.3% (mark 20%). That passes.", "1/ε between undoped oxides or their axes, in r²SCAN+rVV10, PBEsol and the LDA: 20 changes are off by 23%, 24% and 26% of their mean size (mark 50%); the sign is right in 20, 20 and 20 of 20 (mark 80%). That passes. Scored again afterwards, with each polar cell's own permittivity: 20 changes are off by 24%, 26% and 26% of their mean size; the sign is right in 20, 19 and 20 of 20.", "1/ε with doping or alloying, in rutile, perovskites and MgO, where Al in rutile has only a sign, in r²SCAN+rVV10, PBEsol and the LDA: 7 changes are off by 132%, 122% and 136% of their mean size (mark 50%); the sign is right in 8, 5 and 7 of 10 (mark 80%). That misses. Scored again afterwards, with each polar cell's own permittivity: 7 changes are off by 62%, 72% and 63% of their mean size; the sign is right in 8, 6 and 7 of 10.", "The permittivity in a field has no check against measurements for such oxides.", "Undoped oxides' soft modes at room temperature, in r²SCAN+rVV10, PBEsol and the LDA: 11 values are off by a mean 17%, 27% and 15%, or with signs −14%, −27% and −9% (mark 15%). That misses.", "Undoped oxides' lattice constants at room temperature, in r²SCAN+rVV10, PBEsol and the LDA: 12 values are off by a mean 0.2%, 0.3% and 1.2%, or with signs −0.2%, −0.3% and −1.2% (mark 0.5%). That passes.", "Undoped oxides' optical permittivity, which for the first method is PBEsol's on its structure, in r²SCAN+rVV10, PBEsol and the LDA: 7 values are off by a mean 15%, 16% and 15%, or with signs 15%, 16% and 15% (mark 10%). That misses.", "Undoped oxides' gaps, mostly optical ones, in HSE06, the dielectric-dependent hybrid, r²SCAN+rVV10, PBEsol and the LDA: 18 values are off by a mean 8%, 6%, 29%, 42% and 40%, or with signs −2.6%, 3.0%, −29%, −42% and −40% (mark 10%); 11 changes are off by 38%, 20%, 38%, 48% and 43% of their mean size (mark 50%); the sign is right in 10, 11, 10, 9 and 10 of 11 (mark 80%). That passes.", "Undoped SrTiO₃ is slightly ferroelectric here in r²SCAN+rVV10 and PBEsol, but not in the LDA, so a change that undoes this can raise its permittivity. The real crystal isn't polar even when cold, because of its ions' quantum motion, which is left out here.", "A ferroelectric cell's permittivity is that of one frozen domain. So a dopant or strain that makes it more polar can lower it here, and yet raise it at room temperature, by bringing the Curie point nearer. No such permittivity has a check against measurements.", "A finer k-mesh moved a soft mode's force constant by up to 0.1 eV/Å² in rutile, anatase and SrTiO₃, which is about 3% of a permittivity of 100, and 30% of one of 1,000. Equivalent axes can differ by as much. Four cases were repeated whole on finer meshes, which moved their gaps by under 1%.", "In the first 63 repeats in Quantum ESPRESSO, with other potentials, PBEsol's 1/ε differed by a median 3%. Soft crystals differed more: KTaO₃'s permittivity was about 330 here and 2,500 there, and BaO's 109 and 75.", "A doped cell is one arrangement, and not an average over them. So the arrangement, and the cell's shape, can decide the sign of a change, and of a trend with the share.", "The learned potential slightly favours polar forms. Of the first 135 cells that were searched again from another seed, two ended lower, by 1 and 4 meV per formula unit. "], "static_permittivity_along_a_b_c": {"r²SCAN+rVV10": [22.5, 23.5, 23.0], "PBEsol": [23.6, 25.2, 22.9], "LDA": [21.7, 23.3, 25.4]}, "mean_static_permittivity": {"r²SCAN+rVV10": 23.0, "PBEsol": 23.9, "LDA": 23.5}, "principal_static_permittivities": {"r²SCAN+rVV10": [20.4, 23.0, 25.7], "PBEsol": [22.0, 22.9, 26.9], "LDA": [20.3, 24.8, 25.4]}, "optical_permittivity_along_a_b_c": {"PBEsol on the r²SCAN+rVV10 structure": [4.68, 4.67, 4.61], "PBEsol": [4.72, 4.7, 4.62], "LDA": [4.65, 4.63, 4.59]}, "along b (the most polarisable axis in PBEsol)": {"static_permittivity's_numerical_range": {"r²SCAN+rVV10": [23.0, 24.1], "PBEsol": [24.7, 25.9], "LDA": [22.8, 23.8]}, "permittivity_between_fields_of_±1_MV_per_cm": {"r²SCAN+rVV10": 23.6, "PBEsol": 25.2, "LDA": 23.3}, "polarisation_gained_in_each_field_uC_per_cm2": {"r²SCAN+rVV10": [2.0, 2.0], "PBEsol": [2.15, 2.15], "LDA": [1.97, 1.97]}, "energy_stored_in_each_field_J_per_cm3": {"r²SCAN+rVV10": [1.0, 1.0], "PBEsol": [1.07, 1.07], "LDA": [0.99, 0.99]}}, "soft_mode_along_a_b_c_per_cm": {"r²SCAN+rVV10": [245, 220, 149], "PBEsol": [129, 112, 143], "LDA": [240, 116, 149]}, "its_share_of_the_ions'_permittivity": {"r²SCAN+rVV10": [0.19, 0.16, 0.19], "PBEsol": [0.1, 0.12, 0.18], "LDA": [0.2, 0.13, 0.14]}, "the_cell's_lowest_and_highest_optical_vibration_per_cm": {"PBEsol": [71, 756]}, "gap_eV": {"r²SCAN+rVV10": 3.32, "PBEsol": 2.61, "LDA": 2.87, "HSE06": 4.32, "dielectric-dependent hybrid": 4.73}, "dielectric-dependent_hybrid's_share_of_exact_exchange": 0.215, "space_group": {"r²SCAN+rVV10": "P2_1, with a polar distortion", "PBEsol": "P2_1, with a polar distortion", "LDA": "P2_1, with a polar distortion"}, "a_b_c_A": {"r²SCAN+rVV10": [4.006, 4.003, 4.003], "PBEsol": [4.007, 4.003, 4.012], "LDA": [3.971, 3.967, 3.968]}, "angles_deg": {"r²SCAN+rVV10": [90.0, 90.0, 89.8], "PBEsol": [90.0, 90.0, 90.0], "LDA": [90.0, 90.0, 90.0]}, "volume_per_formula_unit_A3": {"r²SCAN+rVV10": 64.2, "PBEsol": 64.36, "LDA": 62.51}, "mean_polar_shift_of_Ti_along_a_b_c_A": {"r²SCAN+rVV10": [0.0, 0.0, -0.106], "PBEsol": [0.0, 0.0, -0.117], "LDA": [0.0, 0.0, -0.094]}, "polarisation_of_the_ions'_shifts_by_formal_charges_uC_per_cm2": {"r²SCAN+rVV10": 4.6, "PBEsol": 5.0, "LDA": 4.0}, "mean_angle_at_the_anions_that_join_octahedra_deg": {"r²SCAN+rVV10": 161.6, "PBEsol": 159.2, "LDA": 159.0}, "what_explains_them_in_r²SCAN+rVV10": {"by_element": {"Sr": {"mean_bond_A": 2.703, "shortest_bond_A": 2.485, "coordination": 9.3, "largest_shift_A": 0.15, "mean_PBEsol_born_charge_along_a_b_c_e": [2.57, 2.56, 2.5]}, "Sn": {"mean_bond_A": 2.048, "shortest_bond_A": 2.033, "coordination": 6.0, "largest_shift_A": 0.02, "mean_PBEsol_born_charge_along_a_b_c_e": [4.52, 4.52, 4.28]}, "Ti": {"mean_bond_A": 1.954, "shortest_bond_A": 1.861, "coordination": 5.6, "largest_shift_A": 0.11, "mean_PBEsol_born_charge_along_a_b_c_e": [5.79, 5.75, 6.07]}, "O": {"largest_shift_A": 0.48, "mean_PBEsol_born_charge_along_a_b_c_e": [-2.47, -2.46, -2.41]}}, "framework's_bonds": {"ideal": 48, "lost": 0, "new": 0}, "valence_edge": {"over_the_mean_potential_at_the_oxygen_cores_eV": 121.89, "elements'_shares": {"O": 0.96}}, "conduction_edge": {"over_the_mean_potential_at_the_oxygen_cores_eV": 125.21, "elements'_shares": {"O": 0.42, "Sn": 0.4, "Ti": 0.14}}}, "changes": {"from": "perovskite SrTiO₃, stress-free", "1000 over the mean static permittivity": {"r²SCAN+rVV10": 42.0, "PBEsol": 38.7, "LDA": 41.1, "methods_agree_on_the_sign": "yes"}, "the permittivity between fields of ±1 MV/cm along the most polarisable axis": {"r²SCAN+rVV10": -215.4, "PBEsol": -241.8, "LDA": -171.7, "methods_agree_on_the_sign": "yes"}, "the gap, in eV": {"r²SCAN+rVV10": 0.94, "PBEsol": 0.49, "LDA": 0.89, "HSE06": 0.83, "dielectric-dependent hybrid": 1.31, "methods_agree_on_the_sign": "yes"}}, "r²SCAN+rVV10_structure": {"cell_A": [[8.012, 0.013, 0.0], [0.013, 8.006, 0.0], [0.0, 0.0, 8.006]], "fractional_positions": {"Sr": "0.9858 0.0029 0.9980; 0.9946 0.9845 0.4992; 0.9863 0.5117 0.9985; 0.0070 0.4995 0.4989; 0.4930 0.0005 0.9989; 0.5137 0.9883 0.4985; 0.5054 0.5155 0.9992; 0.5142 0.4971 0.4980", "Sn": "0.2499 0.2499 0.2495; 0.2501 0.2501 0.7495; 0.2496 0.7501 0.2505; 0.2504 0.7499 0.7505; 0.7501 0.2501 0.2502; 0.7499 0.2499 0.7502", "Ti": "0.7506 0.7513 0.2382; 0.7494 0.7487 0.7382", "O": "0.2981 0.2853 0.9996; 0.9991 0.2722 0.2050; 0.2294 0.9990 0.2044; 0.2019 0.2147 0.4996; 0.9993 0.2719 0.7945; 0.2299 0.9991 0.7953; 0.2363 0.7030 0.0006; 0.9928 0.7309 0.2704; 0.2701 0.5009 0.2953; 0.2637 0.7970 0.5006; 0.9932 0.7305 0.7354; 0.2706 0.5010 0.7044; 0.7089 0.2271 0.0004; 0.5007 0.2281 0.2945; 0.7695 0.9931 0.2712; 0.7911 0.2729 0.5004; 0.5009 0.2278 0.7050; 0.7701 0.9929 0.7336; 0.7665 0.7653 0.0067; 0.5068 0.7695 0.2354; 0.7299 0.5071 0.2336; 0.7335 0.7347 0.5067; 0.5072 0.7691 0.7704; 0.7305 0.5069 0.7712"}}, "run_times": ["a search with the learned potential PET-MAD, 3 runs (20 to 40 atoms): 63 to 179 s each on 16 vCPUs (AMD EPYC, Intel Xeon).", "PBEsol relaxation in VASP, 3 runs (40 atoms): 468 to 641 s each on 32 vCPUs (AMD EPYC).", "PBEsol forces on displaced atoms in VASP, 7 runs (40 atoms): 1,573 to 2,343 s each on 32 vCPUs (AMD EPYC, Intel Xeon).", "r²SCAN+rVV10 relaxation in VASP (40 atoms): 1,216 s on 32 vCPUs (AMD EPYC).", "PBEsol permittivity and Born charges by perturbation theory in VASP, 2 runs (40 atoms): 1,806 to 3,140 s each on 32 vCPUs (AMD EPYC).", "r²SCAN+rVV10 forces on displaced atoms in VASP, 9 runs (40 atoms): 837 to 1,572 s each on 32 vCPUs (AMD EPYC, Intel Xeon).", "r²SCAN+rVV10 relaxation under constant forces in VASP (40 atoms): 1,092 s on 32 vCPUs (AMD EPYC).", "r²SCAN+rVV10 levels on a fine mesh in VASP (40 atoms): 897 s on 32 vCPUs (AMD EPYC).", "PBEsol relaxation under constant forces in VASP (40 atoms): 273 s on 32 vCPUs (Intel Xeon).", "PBEsol levels on a fine mesh in VASP, 2 runs (40 atoms): 677 to 744 s each on 32 vCPUs (AMD EPYC).", "LDA relaxation in VASP (40 atoms): 497 s on 32 vCPUs (Intel Xeon).", "LDA forces on displaced atoms in VASP, 5 runs (40 atoms): 303 to 1,299 s each on 32 vCPUs (AMD EPYC, Intel Xeon).", "LDA permittivity and Born charges by perturbation theory in VASP (40 atoms): 6,794 s on 32 vCPUs (AMD EPYC).", "LDA relaxation under constant forces in VASP (40 atoms): 277 s on 32 vCPUs (AMD EPYC).", "LDA levels on a fine mesh in VASP (40 atoms): 645 s on 32 vCPUs (AMD EPYC).", "HSE06 single point in VASP, 3 runs (20 to 40 atoms): 371 to 1,250 s each on 32 vCPUs (AMD EPYC, Intel Xeon).", "dielectric-dependent hybrid single point in VASP (40 atoms): 1,092 s on 32 vCPUs (Intel Xeon).", "PBEsol relaxation in VASP, 4 runs (20 atoms): 125 to 316 s each on 16 vCPUs (AMD EPYC, Intel Xeon).", "PBEsol forces on displaced atoms in VASP, 4 runs (20 atoms): 845 to 1,289 s each on 16 vCPUs (AMD EPYC).", "r²SCAN+rVV10 relaxation in VASP, 3 runs (20 atoms): 293 to 1,237 s each on 16 vCPUs (AMD EPYC).", "PBEsol permittivity and Born charges by perturbation theory in VASP, 2 runs (20 atoms): 1,308 to 2,349 s each on 16 vCPUs (AMD EPYC).", "r²SCAN+rVV10 forces on displaced atoms in VASP, 6 runs (20 atoms): 593 to 982 s each on 16 vCPUs (AMD EPYC).", "LDA relaxation in VASP, 2 runs (20 atoms): 261 to 856 s each on 16 vCPUs (AMD EPYC).", "LDA forces on displaced atoms in VASP, 4 runs (20 atoms): 135 to 669 s each on 16 vCPUs (AMD EPYC).", "PBEsol levels on a fine mesh in VASP, 2 runs (20 atoms): 176 to 277 s each on 16 vCPUs (AMD EPYC)."]}